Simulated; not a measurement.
{"formula": "AlSb", "space_group": "F-43m", "property": "the electronic and static permittivities, Born charges and optical vibrations at Γ", "method": {"name": "the dielectric response, starting from the crystal as relaxed in PBE0", "program": "our DFT code", "run_in": "PBE0", "by_quantity": ["birefringence: PBE0, of the electrons alone, at long wavelengths; in size", "refractive index: PBE0, of the electrons alone, at long wavelengths"], "in_general": "Perturbation theory gives the electronic permittivity and, except in most magnets, the Born charges. Where it can't take the ground state's functional, another stands in. Harmonic vibrations give the ions' part. Against measurements, r²SCAN's electronic permittivity was typically 5% off (HSE06's 2%), at worst 31% high or 66% low, and the top frequency 3%. Across 120 crystals, r²SCAN's static permittivity was typically 4% off below 20, and 21% above. Our DFT code gives the electrons' response and force constants. A repeat uses VASP. Our own scripts take slopes where runs give only forces or Berry phases, impose symmetry and sum rules, find the modes, and apply Gonze and Lee's formulas.", "caveats": ["Our DFT code calculated the response to a field and the vibrations at Γ by perturbation theory in PBE0, for the relaxed crystal. The field's k-mesh was a little too coarse. So the response is corrected by two thirds of the change that r²SCAN shows from that mesh to a converged one, since HSE06's electronic permittivity changed by about that share in our tests."]}, "structure": {"cell": {"a": 6.168}, "sites": [["Al", "4a", 0, 0, 0], ["Sb", "4c", 0.25, 0.25, 0.25]], "relaxed_in": "PBE0", "starting_structure": "a measured one from the Crystallography Open Database"}, "values": {"electronic_permittivity": 9.74, "static_permittivity": 11.0, "refractive_index": 3.12, "birefringence": 0, "lowest_optical_vibration_at_Γ_in_cm⁻¹": 321, "highest_vibration_at_Γ_without_the_longitudinal_shift_in_cm⁻¹": 321, "highest_vibration_at_Γ_with_the_longitudinal_shift_in_cm⁻¹": 341}, "notes_on_the_results": {"notes": ["Our DFT code calculated the response to a field and the vibrations at Γ by perturbation theory in PBE0, for the relaxed crystal. The field's k-mesh was a little too coarse. So the response is corrected by two thirds of the change that r²SCAN shows from that mesh to a converged one, since HSE06's electronic permittivity changed by about that share in our tests. Uncorrected, its mean is 9.48.", "Electronic permittivity ε∞, with the ions held: 9.74. Well below the gap and above the vibrations, the mean gives a refractive index of 3.120.", "Born charges in e, as means over directions: Al +1.86, Sb −1.86.", "Static permittivity, with the ions free and the cell held: 11.0. The ions' part comes from the vibration at 321 cm⁻¹, whose kinetic energy is 82% Al and 18% Sb.", "Optical vibrations at Γ, without the longitudinal shift, in cm⁻¹: 321* (×3). Those marked * are infrared-active. With the field that a long polar wave brings, the highest frequency in any direction is 341 cm⁻¹."]}, "run_times": {"this_calculation": ["Our DFT code, PBE0 DFPT Γ-point phonons with their ground state (2 atoms, 6×6×6 k-mesh): 97 s on 16 vCPUs (Intel Xeon).", "Our DFT code, PBE0 single point (2 atoms, 4×4×4 k-mesh): 2 s on 16 vCPUs (Intel Xeon).", "Our DFT code, PBE0 DFPT permittivity and Born charges with their ground state, 2 runs (2 atoms): 7 s (4×4×4 k-mesh) and 27 s (7×7×7 k-mesh) on 16 vCPUs (Intel Xeon).", "Our DFT code, r²SCAN DFPT permittivity and Born charges with their ground state, 2 runs (2 atoms): 9 s (7×7×7 k-mesh) and 15 s (6×6×6 k-mesh, 8×8×8 k-mesh for the field's response in a reduced basis) on 4 vCPUs (Intel Xeon).", "Together these used 37 vCPU-minutes."]}}